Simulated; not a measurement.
{"formula": "Cu3B7O13Br", "space_group": "F-43c", "property": "electronic permittivity and Born charges", "method": {"name": "HSE06 perturbation theory, with the ions held, on the structure from r²SCAN, in its magnetic order and averaged over that order's domains", "program": "dft", "known_error": "In our tests of HSE06 on 15 magnetic insulators, beside four in which it gave no value or didn't finish, the electronic permittivity was typically 6% from the measured one, and no crystal's mean error was much over 10%, except in two compounds of Eu, whose values were 20 and 51% too high."}, "notes": ["The indices and the reflectance, at normal incidence, hold well below the gap and above the vibrations, and the polarisability is by Clausius and Mossotti's relation.", "Tensors have x along a and y in the plane of a and b, and a Born tensor is that of the atom at its site's listed position, with a row for each direction of the field. An element's sites are numbered in the structure's order.", "The structure's stability wasn't tested in HSE06.", "The remaining notes are on the crystal's structure and ground state.", "r²SCAN can choose the wrong magnetic order, or give one to a crystal that really has none."], "caution": "Some of these results are doubtful; see the notes after them.", "structure": {"cell": {"a": 11.952}, "sites": [["Cu", "24c", 0, 0.25, 0.25], ["B", "24d", 0.25, 0, 0], ["B", "32e", 0.081, 0.081, 0.081], ["O", "8a", 0, 0, 0], ["O", "96h", 0.0172, 0.0991, 0.1803], ["Br", "8b", 0.25, 0.25, 0.25]], "relaxed_in": "r²SCAN", "starting_structure": "a measured one from the Crystallography Open Database"}, "values": {"electronic_permittivity": 3.43, "refractive_index": 1.85, "principal_refractive_indices": [1.852, 1.852, 1.852], "birefringence": 0.0, "reflectance_below_the_gap": 0.089, "electronic_polarisability_Å3_per_formula_unit": 22.8, "electronic_permittivity_tensor": [[3.43, 0, 0], [0, 3.43, 0], [0, 0, 3.43]], "born_charges_e": [{"site": "Cu", "mean": 2.31, "tensor": [[2.32, 0, 0], [0, 2.31, 0], [0, 0, 2.31]]}, {"site": "B1", "mean": 2.46, "tensor": [[2.39, 0, 0], [0, 2.5, 0.07], [0, -0.07, 2.5]]}, {"site": "B2", "mean": 2.58, "tensor": [[2.58, 0.1, 0.02], [0.02, 2.58, 0.1], [0.1, 0.02, 2.58]]}, {"site": "O1", "mean": -2.16}, {"site": "O2", "mean": -1.77, "tensor": [[-1.34, -0.06, 0.45], [-0.01, -2.01, 0], [0.49, 0.09, -1.97]]}, {"site": "Br", "mean": -1.25}]}, "ground_state": {"method": "r²SCAN", "program": "dft", "energy_above_hull_meV_per_atom": 0, "magnetic_order": "antiferromagnetic"}, "notes_on_the_results": {"notes": ["Where the gap without exact exchange is narrow or closed, as it is here, HSE06's electronic permittivity can be far off.", "The remaining notes are on the crystal's structure and ground state.", "Without a U, the gap in r²SCAN of a compound with moments on an open d shell can be several times too narrow."]}, "run_times": {"this_property": ["HSE06 single point (48 atoms, 3×3×3 k-mesh, spin-polarised): 3.6 min on 16 vCPUs (Intel Xeon).", "HSE06 DFPT permittivity and Born charges with their ground state (48 atoms, 3×3×3 k-mesh, further k-points of its own for the field's response, spin-polarised): 11 min on 32 vCPUs (AMD EPYC).", "Together these used 6.9 vCPU-hours."]}}